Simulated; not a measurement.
{"formula": "Rb2Co2O3", "space_group": "Pnma", "property": "band gap", "method": {"name": "HSE06, without phonons or spin–orbit coupling", "program": "dft", "known_error": "In our tests on 44 magnetic insulators of 3d metals, HSE06 missed the measured gap, mostly an edge of absorption, by 0.7 eV on average, and was usually too wide."}, "notes": ["Excitations within a partly filled d shell can absorb light far below this gap.", "The remaining notes are on the crystal's structure and ground state.", "r²SCAN+U can choose the wrong magnetic order, or give one to a crystal that really has none."], "caution": "The crystal's structure or ground state is in some doubt; see the notes after the results.", "structure": {"cell": {"a": 11.846, "b": 6.072, "c": 7.937}, "sites": [["Rb", "4c", 0.0607, 0.25, 0.1232], ["Rb", "4c", 0.38, 0.25, 0.9985], ["Co", "4c", 0.1473, 0.25, 0.7251], ["Co", "4c", 0.2674, 0.25, 0.4053], ["O", "4c", 0.1236, 0.25, 0.4862], ["O", "8d", 0.1448, -0.0103, 0.8385]], "relaxed_in": "r²SCAN+U (U = 2.3 eV on Co)", "starting_structure": "a measured one from the Crystallography Open Database"}, "values": {"band_gap_eV": 2.79, "gap_type": "direct", "valence_top_at": "Γ", "conduction_bottom_at": "Γ", "least_direct_gap_eV": 2.79, "sizes_of_the_largest_moments_within_atomic_spheres_μB": {"Co": 2.39}}, "ground_state": {"method": "r²SCAN+U", "program": "dft", "energy_above_hull_meV_per_atom": 17, "band_gap_eV": 1.82, "magnetic_order": "ferrimagnetic"}, "notes_on_the_results": {"notes": ["Both edges belong to the spin of the negative moments.", "The remaining notes are on the crystal's structure and ground state.", "Learned potentials relaxed some other structures of this formula and put them higher, and DFT didn't calculate them, so one may still be lower.", "Its opposed Co moments are equal, as in an antiferromagnet, and it counts as ferrimagnetic only because no symmetry relates their sites."]}, "run_times": {"this_property": ["HSE06 single point with band energies (28 atoms, 18 k-points, bands at 7 k-points, spin-polarised): 70 s on 32 vCPUs (AMD EPYC)."]}}